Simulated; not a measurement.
{"formula": "Na2NpMoO6", "space_group": "P2_1/c", "property": "relaxed structure and formation energy", "method": {"name": "r²SCAN+U (U = 1 eV on Np and 2.7 eV on Mo)", "program": "dft", "known_error": "On 18 oxides and halides of Np and Pu in our tests, each left out of the fit of its elements' energies, it missed measured formation enthalpies by 0.04 eV per atom on average, but, partly against estimated enthalpies, it put some halides 0.05 to 0.27 too low."}, "notes": ["A learned potential took the relaxation's first steps, and DFT finished it. No distortion of lower symmetry was looked for, except any that an order of spins or orbitals brings, so the crystal may be unstable against one.", "The values with spin–orbit coupling rest on a further run, with no atom moved and the spins started along c. All the others leave it out.", "The hull is built from a list of measured and predicted phases of these elements, in the same method. Most of those were relaxed by a learned potential and then loosely by DFT, which in a few left the potential's cell as it was.", "The energies of the metals with a U, and of O₂, F₂ and Cl₂, each have a shift that is fitted to measured formation enthalpies.", "A label such as O1 counts that element's sites, in the structure's order.", "The formation energy is relative to bcc Na, Np's fitted energy, Mo's fitted energy and O₂'s fitted energy.", "Our list of phases has no other structure of this formula, so none was compared.", "The moments on neptunium are the spins alone, without the orbital moment, which opposes the spin and is usually as large or larger. The real moments on neptunium, and their order, may be quite different, or they may vanish.", "Neptunium has no stable isotope, so this crystal is radioactive.", "The formation energy isn't corrected for spin–orbit coupling.", "The gap in r²SCAN+U may be too narrow, but a U on Mo or W can also open a gap in a crystal that is really a metal.", "r²SCAN+U can choose the wrong magnetic order, or give one to a crystal that really has none."], "caution": "Some of these results are doubtful; see the notes after them.", "values": {"formation_energy_eV_per_atom": -2.432, "energy_above_hull_meV_per_atom": 177, "band_gap_eV": 0.19, "gap_is_direct": false, "least_direct_gap_eV": 0.53, "density_g_per_cm3": 6.31, "volume_Å3_per_atom": 12.49, "magnetic_order": "ferromagnetic", "kind_of_order_is_decided_in_this_method": true, "net_moment_μB_per_formula_unit": 3.0, "band_gap_with_spin_orbit_eV": 0.16, "dimensions_of_bonding": 3, "is_polar": false, "nearest_neighbours_Å": {"Mo–O": 1.98, "Np–O": 2.02, "Na–O": 2.37}, "neighbours": {"Na": "8 O at 2.37 to 2.80 Å [2 more O at 3.18 to 3.24 Å]", "Np": "6 O (2 at 2.02, 2 at 2.10 and 2 at 2.11 Å) [NpO₆ octahedron]", "Mo": "6 O (2 at 1.98, 2 at 1.99 and 2 at 2.08 Å) [MoO₆ octahedron]", "O1": "1 Np at 2.02 Å, 1 Mo at 2.08 Å and 3 Na (1 at 2.38 and 2 at 2.76 Å)", "O2": "1 Mo at 1.98 Å, 1 Np at 2.11 Å and 3 Na (1 at 2.37, 1 at 2.74 and 1 at 2.80 Å)", "O3": "1 Mo at 1.99 Å, 1 Np at 2.10 Å and 2 Na at 2.37 and 2.54 Å"}, "shortest_distances_of_other_pairs_Å": {"Na–Mo": 3.29, "Na–Np": 3.3, "Na–Na": 3.93, "Np–Mo": 3.96}, "lowest_mixture_of_other_formulas": [{"formula": "Na2MoO4", "space_group": "Fd-3m", "share_of_atoms": 0.7, "formation_energy_eV_per_atom": -2.158, "structure_is_from": "the Materials Project"}, {"formula": "NpO2", "space_group": "Fm-3m", "share_of_atoms": 0.3, "formation_energy_eV_per_atom": -3.662, "structure_is_from": "the Materials Project"}], "energy_above_that_mixture_meV_per_atom": 177}, "structure": {"cell": {"a": 5.574, "b": 5.633, "c": 9.687, "beta": 124.76}, "sites": [["Na", "4e", 0.2471, 0.034, 0.7508], ["Np", "2a", 0, 0, 0], ["Mo", "2d", 0.5, 0, 0.5], ["O", "4e", 0.152, 0.2045, 0.4558], ["O", "4e", 0.2692, 0.7076, 0.4585], ["O", "4e", 0.3395, 0.0238, 0.2569]], "relaxed_in": "r²SCAN+U (U = 1 eV on Np and 2.7 eV on Mo)", "before_relaxation": {"source": "a calculated one from the Alexandria database", "space_group": "P2_1/c", "cell": {"a": 5.662, "b": 5.729, "c": 9.828, "beta": 124.94}, "sites": [["Na", "4e", 0.2447, 0.0293, 0.7502], ["Np", "2a", 0, 0, 0], ["Mo", "2d", 0.5, 0, 0.5], ["O", "4e", 0.1585, 0.2126, 0.4574], ["O", "4e", 0.2583, 0.7131, 0.4585], ["O", "4e", 0.335, 0.0214, 0.2548]]}}, "notes_on_the_results": {"notes": ["Through its 8 O, Na shares faces with 1 Np and 1 Mo, edges with 4 Na, 2 Np and 2 Mo, and corners with 6 Na, 1 Np and 1 Mo. Through its 6 O, Np shares faces with 2 Na, edges with 4 Na, and corners with 2 Na and 6 Mo. Through its 6 O, Mo shares faces with 2 Na, edges with 4 Na, and corners with 2 Na and 6 Np.", "Occupations of the f and d shells' natural orbitals, out of 1 for each spin, with U = 2.7 eV on Mo and 1 eV on Np: Np, majority 1.00, 0.43, 0.41, 0.33, 0.19, 0.16, 0.15 and minority 0.26, 0.21, 0.20, 0.11 × 2, 0.10, 0.00; Mo, majority 0.92, 0.91, 0.38, 0.34, 0.31 and minority 0.35, 0.32, 0.22, 0.17, 0.16. These 5f orbitals are found without spin–orbit coupling, which would mix them, so the real states are combinations of them.", "The electrons with a U may settle in several states, and this is the lowest that a search found in this cell.", "The band gap is indirect, from the zone-boundary point k = (0.5, 0.5, −0.5) to the zone-boundary point k = (0.5, 0, 0). Both edges of the gap belong to the majority spin. The least direct gap within one spin lies at a point near k = (0.5, 0.48, 0). Here k is in the reciprocal axes of the conventional cell.", "Spin–orbit coupling changes the gap by at most a third, and on average narrows the direct gaps by under a third of the least one, so the bands are taken not to be inverted by it."]}, "run_times": {"relaxation_and_ground_state": ["The learned potential PET-OMat, first guess at the structure, which DFT may not use (20 atoms): 9 s on 4 vCPUs (AMD EPYC).", "r²SCAN+U single point, 11 runs (20 atoms): from 12 s (24 k-points, spin-polarised, light settings) to 30 s (36 k-points, spin-polarised) on 4 vCPUs (AMD EPYC), summing to 3.7 min.", "r²SCAN+U single point, 27 runs (spin-polarised): from 10 s (20 atoms, 72 k-points, light settings) to 2.0 min (40 atoms, 80 k-points) on 16 vCPUs, summing to 15 min.", "r²SCAN+U search for the lowest filling of the orbitals, 2 runs (20 atoms, 12 k-points, spin-polarised, light settings): 11 s to 2.2 min each on 4 vCPUs (AMD EPYC).", "r²SCAN+U relaxation, 6 runs: from 30 s (20 atoms, 150 k-points, 3 steps) to 7.0 min (40 atoms, 45 k-points, spin-polarised, 10 steps) on 16 vCPUs, summing to 24 min.", "r²SCAN+U single point with band energies, 5 runs (20 atoms, spin-polarised): from 24 s (150 k-points, bands at 17 k-points) to 62 s (150 k-points, bands at 59 k-points) on 16 vCPUs, summing to 3.7 min.", "r²SCAN+U+SOC single point with band energies, 2 runs (20 atoms, 60 k-points): 3.4 min (bands at 18 k-points) and 14 min (with a search for the band edges over many further k-points) on 16 vCPUs (Intel Xeon).", "Together these used 17 vCPU-hours."]}}